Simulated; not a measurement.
{"step": "Ir(EtCp)(cod)* → Ir(cyclo[C(CHCH3)CHCHCHCH])(cod)* + H*", "covered_by": "CO*, 9 in the cell, or 5.6 a nm²", "abbreviations": {"EtCp": "ethylcyclopentadienyl, C7H9", "cod": "1,5-cyclooctadiene, C8H12"}, "face": "Ir(111)", "about": "Part of a network of reactions for the thermal atomic layer deposition of Ir on itself. The slab was cut from the crystal at rev-vdW-DF2's lattice (a = 3.859 Å), and is 11.1 Å thick, with its lowest 67% of atoms held. In rev-vdW-DF2's tests of this slab with Cl, CO and an adatom, a finer k-mesh than the energies' moved an energy of adsorption by up to 0.02 eV (1.0%), a wider cell (where the site was the same) by 0.05 eV (2.3%), and more held layers by 0.06 eV (2.9%), where the percentages are of those energies' mean size.", "method": "Plane-wave PAW DFT in our DFT code. rev-vdW-DF2 made the structures and vibrations, from starts that learned potentials proposed, and r²SCAN+rVV10, optB88-vdW and RPBE are single points on those structures. optB88-vdW is close kin to rev-vdW-DF2, so their agreement shows little. RPBE has no dispersion, so it binds large fragments too weakly, to the slab and to each other. A star marks what is adsorbed. Energies are electronic, with no zero-point energy unless they say so. PET-MAD ran with D3 dispersion. The slab is Ir150, with its lowest 100 atoms held, in a cell of 1.61 nm² by 32.5 Å, with a dipole correction. Its k-mesh is 2×2 shifted for structures and 3×3 shifted for energies, which are extrapolated from a Gaussian smearing of 0.2 eV. Each energy had a search for lower electronic states. rev-vdW-DF2's also tested for a magnet, and the other methods have spin only where it found one. In a bond or a structure the slab's atoms are marked (s) and the layer's (l), and z is from the slab's highest atom under the layer alone. Atoms count as bonded within 1.22 times the sum of their covalent radii plus 0.1 Å, and hollows of different stacking aren't told apart. Wavenumbers are with the slab held still, so by the reduced mass the stretch of a bond to one of its atoms is too low, by up to about half where that atom is much the lighter. The layer is held still too, so the stretch of a heavy atom's bond to one of its light atoms can be several times too low. The layer's copies are spectators, and whatever the equation names is added to them. Every structure has that same count, which stay whole on the slab but are arranged anew, and its energy is taken against the layer alone, as its own search arranged it, which needn't be the lowest way. What is added can squeeze the spectators into the rest of a small cell, which can cost more than on a wide face at this coverage. Only a metal atom that is added, bare or in a complex, may bond to spectators, and not if one of its ligands is their like. Any other bond to one counts as another species, and so as another step. Whether such a layer would form, or last at a process's temperature, isn't tested here. Each reactant and product is at its lowest found, in a cell of its own with the whole layer. But Ir(EtCp)(cod)* was sought by landing the free molecule, so a lower form may lie behind a barrier. A path may pass through such a form, and the values still count from the given one.", "the_layer_alone_in_rev-vdW-DF2": {"copies_by_their_bonds": {"C to 1 Ir": 9}}, "search": "The learned potential PET-MAD began 18 scans and 40 guesses with the bonds half made, tried tops in 112 further arrangements of the spectators, and refined the lowest. DFT tried 3 of its lowest paths, and a lower one may exist. Moves between sites, of the spectators too, are taken to be faster than the step.", "known_errors": ["Against 15 barriers of small molecules on Ru, Rh, Ir and NiAl, derived from measurements (three are those of functionals that match molecular beams, one of them RPBE), the mean absolute error was 0.41 eV (46% of the mean size) in rev-vdW-DF2, 0.50 (55%) in r²SCAN+rVV10, 0.35 (39%) in optB88-vdW and 0.16 (18%) in RPBE. On average rev-vdW-DF2 put the 7 from the gas 0.56 eV (77%) too low, the 5 splittings on the surface 0.29 eV (31%) too low and the 3 recombinations 0.28 eV (22%) too high. In rev-vdW-DF2, 29 differences between them of over 0.2 eV (0.87 on average) were 58% off, and 86% had the right sign. So rev-vdW-DF2 missed our pass mark (0.2 eV and 25%, with differences under 50% off and 85% right in sign). RPBE met it. Trends between faces are barely tested. No measured case had a halogen, a precursor or a large ligand, or was on Mo or a silicide.", "In all 26 whole reactions that were checked against tabulated enthalpies (of metal halides, carbonyls and RuO₄), all four methods put the way from the gaseous precursor to the film too far uphill, by a mean 1.6 to 1.9 eV a molecule (47% to 57% of the mean size). Their spread doesn't show this error, and how it's shared among the steps is unknown.", "That check is of clean faces. Among spectators only two values were checked, water's binding among O on Ru and CO's barrier to burning among O on Rh (with 0.44 of a layer, against the measured 0.5), and the mean absolute error was 0.18 eV (20% of the mean size) in rev-vdW-DF2, 0.33 (37%) in r²SCAN+rVV10, 0.18 (21%) in optB88-vdW and 0.27 (30%) in RPBE. These are too few for a pass.", "A lower arrangement may exist. A fragment that is no step's reactant has seldom had such a start.", "Of 161 random states and tops on covered faces, a search twice as long from another seed found one lower by over 0.1 eV for 29 (18%), by 1.12 eV at most, and only a higher one for 25. It found one for 1 of the 2 that had none.", "In 14 random cases with no spin in the narrower cells, VASP's r²SCAN+rVV10 gave the saddles' heights over their two ends within 0.008 eV of this program's on average (1.0% of their mean size), and 0.04 eV at worst."], "outcome": "On the lowest proposed path DFT couldn't converge this step's saddle, so the barrier is only an estimate, which may be too high or too low. The top is no stationary point: DFT relaxed it with its reacting coordinates held where PET-MAD's path was highest, and with springs on any other bond within the adsorbate that was about to part. ", "top_above_the_reactants_eV": {"clean": {"rev-vdW-DF2": 0.54, "optB88-vdW": 0.67, "RPBE": 1.11}}, "top_above_the_free_molecule_eV": {"clean": {"rev-vdW-DF2": -0.8, "r²SCAN+rVV10": -1.22, "optB88-vdW": -0.79, "RPBE": 1.36}}, "in_rev-vdW-DF2": {"apart": {"Ir(EtCp)(cod)*": "C to 1 Ir", "H*": "H to 1 Ir"}, "at_the_top": {"bonds_to_the_slab_Å": {"C6–Ir(s)": [2.45], "H7–Ir(s)": [1.67]}, "own_bonds_Å": {"C2–C6": 1.51, "Ir1–C9": 2.25, "C6–C9": 1.47, "Ir1–C10": 2.22, "C9–C10": 1.46, "Ir1–C12": 2.3, "C10–C12": 1.44, "Ir1–C14": 2.3, "C12–C14": 1.42, "Ir1–C16": 2.23, "C9–C16": 1.45, "C14–C16": 1.44, "Ir1–C18": 2.15, "Ir1–C20": 2.13, "C18–C20": 1.43, "C20–C22": 1.52, "C22–C25": 1.54, "Ir1–C28": 2.13, "C25–C28": 1.53, "Ir1–C30": 2.14, "C28–C30": 1.44, "C30–C32": 1.51, "C18–C35": 1.52, "C32–C35": 1.54}, "bader_charge_e": 0.44, "bader_charges_e": {"Ir1": 0.53, "C2": 0.04, "C6": -0.06, "C9": -0.06, "C10": -0.14, "C12": -0.07, "C14": -0.07, "C16": -0.12, "C18": -0.09, "C20": -0.09, "C22": 0.06, "C25": 0.05, "C28": -0.1, "C30": -0.08, "C32": 0.06, "C35": 0.05}, "work_function_eV": {"the_layer_alone": 6.1, "with_it": 4.88}, "wavenumbers_cm-1": "783i 22 28 40 44 56 64 102 117 136 167 169 180 215 248 251 267 282 306 319 321 387 393 418 433 457 479 481 507 549 574 587 626 679 686 773 796 806 808 818 826 830 849 861 878 885 886 900 945 958 967 988 990 992 1006 1009 1023 1049 1059 1064 1073 1114 1142 1157 1167 1173 1194 1215 1222 1226 1275 1281 1285 1312 1314 1317 1345 1346 1348 1361 1373 1403 1410 1420 1422 1428 1431 1435 1442 1468 1877 2891 2900 2913 2930 2945 2951 2955 2960 2981 2989 2994 2995 3002 3007 3019 3029 3119 3146 3156 3169", "to_the_nearest_spectators_Å": ["H15–O(l) 2.46", "H13–O(l) 2.50", "H17–O(l) 2.51"]}}, "notes": ["In RPBE the reactant lies above the free molecule at this structure, so barriers and rates from that state mean little there."], "doubts": ["The barrier to getting through the layer from the gas has no estimate here, and may be what limits this step."], "run_times": ["a search for a fragment's layers with the learned potential PET-MAD (212 atoms): 5,103 s on 16 vCPUs (AMD EPYC).", "anneals by molecular dynamics, and relaxations with a learned potential, and not DFT (168 atoms): 141 s on one shared H100.", "relaxations with a learned potential, and not DFT (168 atoms): 1 s on one shared H100.", "rev-vdW-DF2 relaxation of a slab in our DFT code, 4 runs (168 atoms): 200 to 463 s each on 16 vCPUs (AMD EPYC, Intel Xeon).", "a run of our DFT code that needed more memory, 2 runs (168 atoms): 357 to 475 s each on 16 vCPUs (Intel Xeon).", "rev-vdW-DF2 single point on a slab in our DFT code, with a search for lower electronic states, 3 runs (168 to 205 atoms): 722 to 909 s each on 32 vCPUs (AMD EPYC, Intel Xeon).", "a search for a fragment's poses with the learned potential PET-MAD (187 atoms): 888 s on 16 vCPUs (AMD EPYC).", "a search for a step's saddles with the learned potential PET-MAD, 2 runs (187 to 205 atoms): 1,340 to 2,905 s each on 16 vCPUs (AMD EPYC).", "a search for a fragment's poses among spectators with the learned potential PET-MAD (205 atoms): 1,012 s on 16 vCPUs (Intel Xeon).", "rev-vdW-DF2 search for a saddle and its ends in our DFT code, with the learned potential PET-MAD choosing the steps (205 atoms): 17,199 s on 16 vCPUs (Intel Xeon).", "r²SCAN+rVV10 single point on a slab in our DFT code, with a search for lower electronic states (168 atoms): 895 s on 16 vCPUs (AMD EPYC).", "optB88-vdW single point on a slab in our DFT code, with a search for lower electronic states (168 atoms): 353 s on 16 vCPUs (Intel Xeon).", "RPBE single point on a slab in our DFT code, with a search for lower electronic states (168 atoms): 244 s on 16 vCPUs (AMD EPYC).", "rev-vdW-DF2 single point on a slab in our DFT code, with a search for lower electronic states (168 atoms): 229 s on 16 vCPUs (Intel Xeon).", "r²SCAN+rVV10 single point on a slab in our DFT code, with a search for lower electronic states (205 atoms): 643 s on 32 vCPUs (AMD EPYC).", "optB88-vdW single point on a slab in our DFT code, with a search for lower electronic states (205 atoms): 188 s on 32 vCPUs (AMD EPYC).", "RPBE single point on a slab in our DFT code, with a search for lower electronic states (205 atoms): 174 s on 32 vCPUs (AMD EPYC).", "rev-vdW-DF2 force constants of an adsorbate by finite differences in our DFT code, 7 runs (205 atoms): 1,676 to 2,710 s each on 16 vCPUs (AMD EPYC, Intel Xeon)."]}